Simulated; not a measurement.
{"material": "amorphous Ta₆₉Si₂₃Al₈ oxide", "family": "amorphous high-κ oxides", "design": {"base": "Ta", "second": "Si", "second_percent": 23, "third": "Al", "third_percent": 8, "fourth": null, "fourth_percent": 0, "nitrogen": 0}, "nominal_atomic_percent": {"Al": 2.42, "O": 69.74, "Si": 6.96, "Ta": 20.88}, "method": "One cell of this glass, which learned potentials quenched from the melt and DFT then relaxed. One cell's values scatter about the glass's. Springs kept the hot anions from pairing. So fast a quench leaves more disorder than a real glass has, and the composition may really crystallise or unmix. VASP then calculated the cells in r²SCAN+rVV10 at one k-point, without spin. A cell counts as relaxed if no force is over 0.15 eV/Å. A learned potential proposes how the ions follow a strain or a field, and directions in which it slides are pinned. That can leave one cell's modulus a fifth too high. The moduli are Voigt's averages, an upper bound. Neighbours are counted within 1.32 times the cation's usual distance to its three nearest anions, and their means are over the cations. The mean bond length averages each kind of bond's median. The formation energy is from the elements' crystals and molecules, whose runs had their own cutoff and k-meshes, with no correction. The electrons' responses are plain r²SCAN's. The spectrum is of independent electrons on a finer mesh, with the empty bands raised by HSE06's shift. Tauc's line is fitted where α is 30,000 to 200,000 per cm, and no gap is given where it ends well below the cells' lowest transitions. The index is at 633 nm, from ε∞ in a finite field, with that spectrum's dispersion.", "check_against_measurements": {"summary": "Against measurements on dense films and bulk glasses of oxides and oxynitrides, this method's mean error, and its root-mean-square error in a change, were: density 1% low and 5% (45 cases); Young's modulus 18% low and 21% (29 cases); index 1% high and 3% (34 cases); dielectric constant κ 3% low and 37% (76 cases); Tauc gap 13% low and 23% (31 cases, and 1 with no value). Over amorphous materials of all sorts, they were 1% high and 2% for 50 bond lengths, and 1% high and 13% for 53 coordination numbers. No formation energy or thermal conductivity was compared.", "properties": {"density": {"bar": "met", "least_change_taken_as_resolved": "12%"}, "Young's modulus": {"bar": "missed, with an error in a change of 21% (23% among films), against a bar of 11% and 64% for predicting no change", "least_change_taken_as_resolved": "26%"}, "refractive index": {"bar": "missed, with an error in a change of 4.1% among films, against a bar of 3.5% and 19% for predicting no change", "least_change_taken_as_resolved": "7%"}, "dielectric constant κ": {"bar": "missed, with an error in a change of 37% (45% among films), against a bar of 15% and 90% for predicting no change", "least_change_taken_as_resolved": "57%"}, "Tauc gap": {"bar": "missed, with an error in a change of 23%, against a bar of 9% and 39% for predicting no change", "least_change_taken_as_resolved": "26%"}, "mean bond length": {"bar": "missed, with an error in a change of 2.7% among films, against a bar of 2% and 22% for predicting no change", "least_change_taken_as_resolved": "4%"}, "mean coordination number": {"bar": "missed, with an error in a change of 13% (15% among films), against a bar of 10% and 69% for predicting no change", "least_change_taken_as_resolved": "17%"}}}, "atoms_in_the_cell": {"Al": 3, "O": 71, "Si": 7, "Ta": 21}, "density_g_per_cm3": 5.878, "youngs_modulus_gpa": 76.611, "mean_coordination": 4.968, "mean_bond_length_angstrom": 1.861, "formation_energy_ev_per_atom": -2.992, "static_dielectric_constant": 11.07, "refractive_index": 1.896, "tauc_gap_ev": 4.788, "bulk_modulus_gpa": 47.348, "shear_modulus_gpa": 31.134, "electronic_dielectric_constant": 3.469, "hse06_gap_between_levels_at_gamma_ev": 4.74, "failures": [], "structure_from_the_learned_potential": {"cubic_cell_side_angstrom": 11.454, "positions_angstrom": {"Al": [[10.817, 5.03, 2.428], [6.883, 1.828, 11.223], [3.577, 5.97, 3.776]], "O": [[3.351, 8.756, 9.965], [11.156, 8.733, 4.319], [7.357, 3.212, 0.741], [1.5, 0.23, 0.697], [4.917, 4.055, 0.295], [4.38, 2.514, 5.126], [6.476, 5.781, 6.473], [1.157, 7.434, 9.034], [9.228, 7.721, 1.885], [5.661, 0.923, 7.231], [6.305, 6.01, 1.766], [5.502, 9.036, 11.333], [0.02, 5.073, 9.466], [6.88, 4.167, 4.158], [9.907, 7.328, 9.827], [10.171, 10.722, 6.056], [10.223, 8.176, 7.099], [3.246, 0.364, 9.96], [5.527, 2.163, 10.119], [2.028, 6.837, 0.016], [11.126, 5.674, 0.799], [3.942, 4.76, 6.921], [1.085, 1.842, 9.542], [3.231, 1.941, 7.772], [8.068, 8.142, 8.109], [8.511, 9.781, 10.088], [3.694, 7.287, 7.631], [8.425, 10.858, 7.866], [9.234, 10.301, 0.944], [5.145, 6.27, 4.401], [9.209, 4.363, 2.551], [4.76, 0.1, 4.764], [5.788, 2.195, 2.716], [10.314, 3.294, 6.702], [2.78, 2.448, 2.922], [8.522, 1.61, 2.66], [2.363, 9.381, 1.199], [8.676, 8.905, 4.825], [5.87, 7.423, 8.965], [0.53, 5.87, 6.354], [7.611, 7.788, 11.271], [11.245, 8.357, 0.083], [1.537, 8.58, 6.435], [5.898, 10.479, 9.216], [1.278, 10.849, 3.22], [3.162, 3.47, 9.924], [4.695, 6.616, 11.437], [3.611, 10.27, 7.648], [8.222, 1.415, 10.151], [2.264, 7.128, 4.147], [1.326, 10.16, 9.027], [7.145, 9.279, 2.273], [1.571, 2.64, 5.225], [6.812, 9.867, 6.245], [9.759, 10.82, 3.163], [10.276, 1.073, 8.104], [4.487, 8.167, 2.007], [2.739, 4.576, 4.533], [5.337, 4.728, 9.174], [1.517, 3.709, 7.761], [8.082, 1.315, 5.877], [10.79, 6.311, 3.836], [0.575, 3.951, 2.974], [6.88, 0.405, 0.839], [3.678, 0.018, 2.231], [7.868, 6.504, 4.266], [7.118, 11.304, 3.881], [3.692, 5.409, 2.154], [11.011, 1.178, 4.822], [9.573, 5.756, 7.739], [10.829, 11.357, 10.443]], "Si": [[6.551, 5.62, 4.797], [1.804, 3.413, 3.78], [9.47, 7.277, 8.266], [4.884, 5.438, 1.104], [2.235, 2.726, 8.858], [2.233, 10.838, 1.88], [4.765, 3.595, 10.214]], "Ta": [[6.218, 7.946, 1.389], [6.426, 0.113, 5.654], [0.827, 7.409, 5.208], [9.311, 7.531, 3.713], [11.125, 10.787, 4.249], [7.701, 3.272, 2.557], [9.872, 1.453, 6.315], [3.412, 8.097, 0.245], [9.263, 0.118, 9.451], [4.49, 0.125, 8.518], [11.208, 4.723, 7.615], [7.942, 11.198, 2.204], [2.36, 8.612, 8.272], [5.116, 6.027, 7.792], [1.324, 0.1, 10.272], [4.323, 1.409, 3.396], [8.749, 9.448, 6.653], [6.681, 8.858, 9.792], [0.282, 6.593, 10.737], [3.12, 3.25, 6.192], [9.413, 8.679, 0.132]]}}, "structure_relaxed_by_dft": {"cubic_cell_side_angstrom": 11.378, "positions_angstrom": {"Al": [[10.749, 5.032, 2.407], [6.811, 1.807, 11.124], [3.552, 5.933, 3.773]], "O": [[3.364, 8.684, 9.89], [11.037, 8.681, 4.282], [7.285, 3.212, 0.681], [1.445, 0.212, 0.747], [4.82, 3.949, 0.309], [4.405, 2.494, 5.084], [6.495, 5.74, 6.467], [1.177, 7.38, 8.957], [9.234, 7.645, 1.829], [5.616, 0.956, 7.208], [6.3, 5.828, 1.8], [5.48, 8.936, 11.326], [0.024, 5.016, 9.401], [6.883, 4.127, 4.182], [9.858, 7.289, 9.757], [10.105, 10.671, 6.019], [10.136, 8.134, 7.033], [3.204, 0.372, 9.962], [5.435, 2.102, 10.01], [2.091, 6.745, 11.366], [11.081, 5.679, 0.797], [3.929, 4.703, 6.888], [1.024, 1.828, 9.501], [3.189, 1.897, 7.747], [7.983, 8.101, 8.061], [8.474, 9.714, 9.988], [3.678, 7.251, 7.532], [8.325, 10.852, 7.778], [9.181, 10.258, 0.921], [5.115, 6.21, 4.418], [9.14, 4.39, 2.492], [4.65, 0.074, 4.744], [5.769, 2.231, 2.678], [10.197, 3.275, 6.64], [2.78, 2.436, 2.869], [8.46, 1.626, 2.603], [2.386, 9.288, 1.207], [8.588, 8.913, 4.771], [5.804, 7.378, 8.925], [0.521, 5.856, 6.318], [7.589, 7.724, 11.193], [11.244, 8.346, 0.04], [1.509, 8.587, 6.384], [5.869, 10.45, 9.24], [1.338, 10.75, 3.258], [3.092, 3.483, 9.835], [4.745, 6.529, 0.02], [3.605, 10.244, 7.63], [8.155, 1.465, 10.051], [2.261, 7.105, 4.11], [1.307, 10.1, 8.954], [7.161, 9.166, 2.286], [1.584, 2.557, 5.161], [6.703, 9.785, 6.216], [9.705, 10.768, 3.136], [10.235, 1.081, 8.049], [4.511, 8.038, 2.055], [2.702, 4.54, 4.53], [5.31, 4.693, 9.14], [1.478, 3.661, 7.66], [7.97, 1.334, 5.786], [10.722, 6.282, 3.818], [0.558, 3.922, 2.946], [6.812, 0.382, 0.799], [3.697, 0.009, 2.172], [7.808, 6.502, 4.231], [7.008, 11.228, 3.833], [3.655, 5.332, 2.166], [10.899, 1.216, 4.752], [9.464, 5.714, 7.682], [10.728, 11.243, 10.393]], "Si": [[6.538, 5.582, 4.798], [1.79, 3.379, 3.741], [9.389, 7.237, 8.205], [4.857, 5.325, 1.126], [2.163, 2.703, 8.795], [2.241, 10.747, 1.886], [4.692, 3.553, 10.134]], "Ta": [[6.239, 7.804, 1.425], [6.323, 0.117, 5.623], [0.817, 7.377, 5.171], [9.259, 7.531, 3.674], [11.07, 10.746, 4.238], [7.632, 3.299, 2.504], [9.756, 1.435, 6.254], [3.458, 8.029, 0.255], [9.192, 0.149, 9.374], [4.472, 0.179, 8.531], [11.099, 4.69, 7.555], [7.893, 11.14, 2.184], [2.378, 8.588, 8.196], [5.092, 5.984, 7.74], [1.289, 0.089, 10.236], [4.315, 1.401, 3.349], [8.642, 9.404, 6.602], [6.644, 8.798, 9.749], [0.331, 6.559, 10.64], [3.11, 3.195, 6.149], [9.397, 8.635, 0.106]]}}, "run_times": ["melt and quench on the learned potential PET-MAD-S 1.6 (with VASP's single points, to correct its pressure), 6 runs (96 to 103 atoms): 5,533 to 6,672 s each on 4 vCPUs (AMD EPYC).", "r²SCAN+rVV10 relaxation in VASP, 6 runs (96 to 103 atoms): 510 to 1,314 s each on 16 vCPUs (AMD EPYC, Intel Xeon).", "r²SCAN response to a field in VASP, 4 runs (96 to 103 atoms): 2,030 to 9,407 s each on 16 vCPUs (AMD EPYC).", "r²SCAN response to a field in VASP (again, by damped steps, as the Born charges had missed their sum rule), 2 runs (96 to 102 atoms): 2,034 to 5,039 s each on 16 vCPUs (AMD EPYC, Intel Xeon).", "r²SCAN+rVV10 force constants in VASP, 4 runs (96 to 103 atoms): 769 to 1,245 s each on 16 vCPUs (AMD EPYC).", "r²SCAN+rVV10 elastic constants in VASP, 6 runs (96 to 103 atoms): 838 to 1,380 s each on 16 vCPUs (AMD EPYC, Intel Xeon).", "HSE06 levels in VASP, 4 runs (96 to 103 atoms): 175 to 317 s each on 16 vCPUs (AMD EPYC, Intel Xeon).", "r²SCAN optical spectrum in VASP, 4 runs (96 to 103 atoms): 444 to 958 s each on 16 vCPUs (AMD EPYC, Intel Xeon)."]}